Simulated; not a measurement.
{"property": "capture of carriers at a defect's level", "host": "4H-SiC", "formula": "SiC", "space_group": "P6_3mc", "defect": "As on a site of Si next to Cl on a site of C", "symbol": "As_Si–Cl_C", "level": "(+1/0)", "lies_on": "the hexagonal site of C and the hexagonal site of Si", "series": ["Capture at the levels of As_Si–Cl_C in 4H-SiC", "Capture at the (+1/0) level of As_Si in 4H-SiC, alone and with a neighbouring defect", "Capture at the (+1/0) level of Cl_C in 4H-SiC, alone and with a neighbouring defect"], "method": "Every value is calculated by DFT, and not measured, in our plane-wave PAW DFT code. Each is under its method's name: the screened hybrid HSE06; DD-r²SCAN, which is r²SCAN with a share of 1/ε∞ = 0.151 of unscreened exact exchange; the middle-range hybrid HISS; or plain r²SCAN, whose gap is too narrow. The cell has 160 sites, on r²SCAN's lattice, with a shifted 2×2×2 k-mesh and smooth cutoffs centred on 390 eV (HSE06, DD-r²SCAN, HISS and r²SCAN). Each charge's start came from a search of many sites, shapes and spins in r²SCAN and HSE06, on an earlier build. HSE06 relaxed those starts. To find two states that a downhill path joins, one charge's structure is then given the other charge and relaxed. Each method relaxed both states at those spins, and followed each along the line through the minima, with closed shells kept unpolarised. Lower electronic states were searched for at both minima's structures, and not at the other points. The points take a looser SCF tolerance than the default, which moved a test's energy by under 0.2 meV. Where the carrier leaves its orbital on the defect, the difference of the two curves is extended as a straight line. Levels have Kumagai and Oba's correction (Phys. Rev. B 89, 195205), and count from that method's own band edges. The ions beyond the cell are added, as a second vibration that a point charge displaces, to the relaxation energies, Huang–Rhys factors, light, barriers and cross-sections. Cross-sections follow Alkauskas, Yan and Van de Walle (Phys. Rev. B 90, 075202), on each method's anharmonic curves. All take HSE06's electron–phonon coupling with the bands within 26 meV of the edge, uncorrected for the cell's charge, and a point charge's Sommerfeld factor at HSE06's harmonic mean mass. That analysis is by our own code. There is no spin–orbit coupling, dispersion term, vibrational entropy or narrowing of the gap by vibrations.", "lab_check": {"result": "This kind missed most of the marks that were set before it was compared with measurements. Only its levels passed. The figures are HSE06's, mostly for Si, Ge and GaN, and no gate oxide or silicon nitride was checked.", "levels": "Passed in HSE06 and DD-r²SCAN, and missed in the other two. 55 of 57 were found, and missed by 0.13 eV on average (10% of the gap), and by up to 0.67. DD-r²SCAN's missed by 0.13, HISS's by 0.18 and r²SCAN's by 0.28. Differences within a host missed by 0.14 eV, which is 90% of their mean size, though those over 0.2 eV had the right sign in 93% of pairs. The only three in oxides (Ga₂O₃ and ZnO) were all about 0.4 eV too shallow (34 to 71% of their depth). HSE06's gaps of GaN and AlN are 8% too narrow, and the other hybrids' 5 to 16% too wide. Oxides' gaps may be further off.", "relaxation_energies": "Missed. 20 were too large by 0.17 eV on average (53% of the measured mean), as an offset and not a factor, and the other hybrids' were larger still. In GaN about 0.07 eV of that comes from how the measured ones are defined. Changes within a host were good to 28%, and those over 0.1 eV had the right sign in 96% of pairs. Ten phonon energies were 37% too low, largely as they leave out the ions beyond the cell.", "light": "Missed. All 16 energies were too low, by 0.45 eV on average (17%; DD-r²SCAN's missed by 12% and HISS's by 11%) and by up to 1.3 in ZnO, though changes over 0.2 eV within a host all had the right sign. Ten widths in GaN were within 11% on average, but their order was unreliable.", "cross_sections": "Missed badly. 30 of 44 got a value. The 16 that release under three times their relaxation energy were off by a median factor of 10, and by up to 10⁵. The other 14 were off by a median factor of about 6,000, and by up to 10¹⁰ or more, nearly all too low, as were all 7 at attractive centres.", "barriers": "Missed. The cross-sections' own had a value for only 11, which missed by 0.02 eV on average, or as much as their size. Of the 16 classical barriers on the curves, 8 were under 0.1 eV, and the rest were 0.12 to 2.3 eV. So a high barrier or a small cross-section here doesn't show that the real capture is slow."}, "known_error": "A random sample, of 69 levels of 25 defects, was repeated in HSE06 in a cell about twice as large, at one k-point. In gaps over 2 eV the levels moved by 0.3% of the gap on average, the relaxation energies by 1.5% of their mean and the barriers by 5% of theirs. In narrower gaps those were 1.3%, 7% and 27%, the last mostly in a few cases. Cross-sections typically moved under twofold, but at worst by over 10⁵ (in Ge). By the later, fuller set of those repeats, about one in nine distances between the minima, and one in seven Huang–Rhys factors, moved by 10% or more. Searching 26 crossings in all coordinates changed their barriers by about 20% of their mean, and lowered 5 by over 0.1 eV. In a small cell, VASP's HSE06 repeated 172 sums of the two relaxation energies to 0.3% of their mean in the wider gaps, and to 0.5% in the narrower. In one more it ended in another electronic state, and was 55% higher. A barrier that rests on an extended curve is rough. Searching 61 defects again, with three times the random moves, found a lower state at 7 of their 183 stable charges (4%).", "definitions": "Q is the mass-weighted distance along the straight line from the higher charge's minimum (x = 0) to the lower's (x = 1). A charge's relaxation energy is its energy at the other's structure above its own minimum. Its phonon energy is from the cell's curvature along Q about that minimum, and its Huang–Rhys factor counts the phonons in its relaxation. A barrier on the curves is the least classical energy at which the two states meet, with the carrier at its band's edge. Tunnelling or a crossing off the line can make a real activation energy far lower, and a repulsive centre's field adds to it. Marcus's is (released − λ)²/4λ, for the mean relaxation energy λ, where the two are within twofold. A capture is inverted if it releases more than the final charge's relaxation energy. Light's energies are vertical ones, between the level and that band's edge. They're given where they lie in the gap and both charges keep the carrier on the defect, and don't show that it glows. A width is at half height, for a Gaussian. It takes one vibration along the line for all those in the cell, and so is narrower than they would give wherever soft and stiff ones both take part. A cross-section is for direct capture by many phonons alone, into one final structure, and is the coefficient over √(3kT/m), with the density-of-states mass. It leaves out capture through excited or hydrogen-like states, other vibrations, Auger capture and light, so a real one can be far larger. The carrier is taken to be in its band, though many oxides trap holes by themselves. A host's atom between the sites, with an empty site beside it, has sometimes just swung aside by about 1 Å, with its bonds whole. A small v is a vacancy.", "notes_with_values_in_HSE06_unless_they_name_another_method": ["Some of these results are doubtful; see the notes after them."], "band_gap_eV": {"HSE06": 3.14, "DD-r²SCAN": 3.5, "HISS": 3.68, "r²SCAN": 2.61}, "level_above_valence_band_eV": {"HSE06": 2.54, "DD-r²SCAN": 2.73, "HISS": 2.96, "r²SCAN": 2.12}, "distance_between_the_minima_u½Å": {"HSE06": 0.99, "DD-r²SCAN": 1.0, "HISS": 1.02, "r²SCAN": 0.95}, "longest_move_of_an_atom_Å": {"HSE06": 0.14, "DD-r²SCAN": 0.13, "HISS": 0.13, "r²SCAN": 0.13}, "part_of_each_relaxation_energy_from_ions_beyond_the_cell_eV": 0.09, "states": [{"charge": 1, "net_spin_μB": 1, "structure_in_HSE06": "One As lies 0.81 Å from a 4-fold site of Si, with 3 C at 1.91 Å and 3 Si at 2.52 Å. One Cl lies on a 4-fold site of C, with 3 Si at 2.19 to 2.46 Å and 1 As at 2.75 Å. Those two atoms are 2.75 Å apart.", "relaxation_energy_eV": {"HSE06": 0.48, "DD-r²SCAN": 0.54, "HISS": 0.59, "r²SCAN": 0.44}, "phonon_energy_meV": {"HSE06": 53, "DD-r²SCAN": 58, "HISS": 60, "r²SCAN": 52}, "Huang_Rhys_factor": {"HSE06": 8.2, "DD-r²SCAN": 8.5, "HISS": 9.2, "r²SCAN": 7.4}}, {"charge": 0, "net_spin_μB": 0, "structure_in_HSE06": "One As lies 0.80 Å from a 4-fold site of Si, with 3 C at 1.91 Å and 3 Si at 2.52 Å. One Cl lies on a 4-fold site of C, with 3 Si at 2.17 to 2.60 Å and 1 As at 2.75 Å. Those two atoms are 2.76 Å apart. Of the host's other atoms, these have drawn together: Si–Si from 3.08 to 2.48 Å, Si–Si from 3.08 to 2.48 Å and Si–Si from 3.08 to 2.50 Å.", "relaxation_energy_eV": {"HSE06": 0.32, "DD-r²SCAN": 0.38, "HISS": 0.42, "r²SCAN": 0.29}, "phonon_energy_meV": {"HSE06": 54, "DD-r²SCAN": 58, "HISS": 61, "r²SCAN": 51}, "Huang_Rhys_factor": {"HSE06": 5.1, "DD-r²SCAN": 5.7, "HISS": 6.2, "r²SCAN": 4.7}}], "electron_capture": {"reaction": "As_Si–Cl_C(+1) + e⁻ → As_Si–Cl_C(0)", "centre": "attractive", "energy_released_eV": {"HSE06": 0.6, "DD-r²SCAN": 0.78, "HISS": 0.73, "r²SCAN": 0.48}, "barrier_on_the_curves_eV": {"DD-r²SCAN": "not found, as the level stops moving", "r²SCAN": 0.06}, "Marcus's_barrier_eV": {"HSE06": 0.02, "DD-r²SCAN": 0.05, "HISS": 0.02, "r²SCAN": 0.01}, "emitted_light_eV": {"HSE06": 0.28, "DD-r²SCAN": 0.4, "HISS": 0.31, "r²SCAN": 0.19}, "absorbed_light_that_frees_the_carrier_eV": {"HSE06": 1.08, "DD-r²SCAN": 1.31, "HISS": 1.32, "r²SCAN": 0.92}, "doubts_on_the_cross_section": "A value over 1.2e-13 cm² passes what s-wave scattering allows at 300 K, so it only shows that the capture is very fast.", "direct_multiphonon_cross_section_at_300_K_cm²": {"HSE06": 1.6e-13, "HISS": 1.4e-13, "r²SCAN": 3.2e-13}, "its_range_among_the_hybrids_in_decades": 0.1, "in_HSE06": {"coupling_eV_per_u½Å": 0.19, "coupling_taken_at": "As_Si–Cl_C(0)", "Sommerfeld_factor_at_300_K": 9.5, "coefficient_at_300_K_cm³_per_s": 3.1e-06, "cross_section_cm²": {"150 K": 2.8e-13, "450 K": 1.3e-13}, "its_activation_energy_near_300_K_eV": -0.02}}, "hole_capture": {"reaction": "As_Si–Cl_C(0) + h⁺ → As_Si–Cl_C(+1)", "centre": "neutral", "energy_released_eV": {"HSE06": 2.54, "DD-r²SCAN": 2.73, "HISS": 2.96, "r²SCAN": 2.12}, "barrier_rests_on_an_extended_curve_in": "HSE06, DD-r²SCAN, HISS and r²SCAN", "Marcus's_barrier_eV": {"HSE06": "over 2.5", "DD-r²SCAN": "over 2.5", "HISS": "over 2.5", "r²SCAN": 2.12}, "emitted_light_eV": {"HSE06": 2.06, "DD-r²SCAN": 2.19, "HISS": 2.36, "r²SCAN": 1.69}, "its_width_at_0_K_eV": {"HSE06": 0.47, "DD-r²SCAN": 0.49, "HISS": 0.52, "r²SCAN": 0.45}, "absorbed_light_that_frees_the_carrier_eV": {"HSE06": 2.86, "DD-r²SCAN": 3.1, "HISS": 3.38, "r²SCAN": 2.42}, "doubts_on_the_cross_section": "In HSE06 the capture releases over three times its relaxation energy, where one vibration gives far too little, and other routes usually take over.", "direct_multiphonon_cross_section_at_300_K_cm²": {"HSE06": "under 1e-24", "DD-r²SCAN": "under 1e-24", "HISS": "under 1e-24", "r²SCAN": 2.4e-24}, "in_HSE06": {"coupling_eV_per_u½Å": 0.0046, "coupling_taken_at": "As_Si–Cl_C(+1)", "Sommerfeld_factor_at_300_K": 1.0}}, "agreement_between_methods": {"the_level_lies": {"in the gap's upper half": "HSE06, DD-r²SCAN, HISS and r²SCAN"}, "the_lower_barrier_on_the_curves_is": {"the electron's": "HSE06, HISS and r²SCAN"}, "the_electron's_capture_is": {"inverted": "HSE06, DD-r²SCAN, HISS and r²SCAN"}, "the_hole's_capture_is": {"inverted": "HSE06, DD-r²SCAN, HISS and r²SCAN"}, "range_of_λ_among_the_hybrids_as_percent_of_its_mean": 23}, "atoms_in_HSE06": {"orbital_that_takes_the_carrier": "By Löwdin's projections at x = 0.5 and one k-point, which can make like atoms differ, it has 31% on Si3 (mostly p), and 27% on the half of the atoms that is furthest from the defect.", "bonds_and_near_distances_that_change_most_Å_from_+1_to_0": ["Si4–Si3 2.637 → 2.478", "Si3–Si5 2.632 → 2.480", "Si3–Si6 2.643 → 2.499", "Si3–Cl1 2.462 → 2.600", "Si4–C4 1.895 → 1.940", "Si5–C5 1.887 → 1.930"], "columns": "atom | place at x = 0, in Å from the defect's middle | move to x = 1, in Å | moments at x = 0 and 1, in μB | Bader charges likewise", "nearest_atoms": ["As1 | 0.00 0.00 -1.38 | 0.00 0.00 0.01 | 0.00 0.00 | 0.71 0.71", "Cl1 | 0.00 0.00 1.38 | 0.00 -0.01 0.01 | 0.02 0.00 | -0.88 -0.88", "C1 | 0.00 1.90 -1.23 | 0.00 0.00 0.00 | 0.00 0.00 | -2.38 -2.37", "Si1 | 1.80 -1.04 2.07 | -0.01 0.00 0.00 | 0.01 0.00 | 2.86 2.86", "Si2 | -1.80 -1.05 2.07 | 0.01 0.00 -0.01 | 0.01 0.00 | 2.86 2.86", "Si3 | 0.00 2.33 2.16 | 0.00 0.13 0.05 | 0.25 0.00 | 2.46 1.99", "Si4 | 0.00 3.59 4.48 | 0.00 0.00 -0.06 | 0.07 0.00 | 2.83 2.81", "Si5 | -1.53 4.46 1.97 | 0.05 -0.03 0.02 | 0.07 0.00 | 2.84 2.82", "Si6 | 1.54 4.47 1.97 | -0.04 -0.03 0.02 | 0.06 0.00 | 2.85 2.83", "C4 | 0.00 3.56 6.38 | 0.00 0.00 -0.02 | 0.01 0.00 | -2.86 -2.85", "C5 | -3.08 5.33 1.32 | 0.01 -0.01 0.01 | 0.01 0.00 | -2.86 -2.85"]}, "curves_in_HSE06": {"columns": "x | Q in u½Å | the cell's energy in eV above its own minimum, of As_Si–Cl_C(+1) | of As_Si–Cl_C(0). Brackets mark a point that the curve leaves out, as one charge's electrons are changing their state there or before it, and a dash one that wasn't obtained.", "points": ["-3.20 | -3.17 | 2.620 | –", "-2.73 | -2.71 | 1.755 | –", "-1.55 | -1.54 | 0.491 | (0.994)", "-0.62 | -0.62 | 0.108 | 0.489", "0.00 | 0.00 | 0.000 | 0.233", "0.25 | 0.25 | 0.022 | 0.144", "0.50 | 0.50 | 0.091 | 0.070", "0.75 | 0.74 | 0.214 | 0.019", "1.00 | 0.99 | 0.395 | 0.000", "1.69 | 1.67 | 1.224 | 0.194", "2.17 | 2.16 | 2.136 | 0.635", "2.67 | 2.65 | (2.904) | 1.426", "3.18 | 3.15 | – | 2.625"]}, "host_crystal": {"primitive_cell_Å": ["3.0779 0.0000 0.0000", "-1.5390 2.6655 0.0000", "0.0000 0.0000 10.0772"], "supercell_matrix": [[0, 4, 0], [2, -1, -1], [-5, -2, 0]], "nearest_image_Å": 12.3, "means_over_directions_in_r²SCAN": {"optical_permittivity": 6.64, "static_permittivity": 10.0, "mean_longitudinal_optical_phonon_meV": 121}, "masses_of_one_band_and_valley_in_HSE06": {"electron": {"density_of_states": 0.35, "harmonic_mean": 0.34}, "hole": {"density_of_states": 1.6, "harmonic_mean": 0.68}}}, "notes_on_the_results": {"notes_with_values_in_HSE06_unless_they_name_another_method": ["In HSE06, DD-r²SCAN, HISS and r²SCAN part of the carrier's orbital lies far from the defect's middle, so its values may depend on the cell's size.", "In DD-r²SCAN the level stops moving along the line before it reaches the conduction band. An excited state, which an extended curve may follow, or other motions could still take it there, so this doesn't show that electrons are captured slowly."]}, "run_times": ["HSE06 relaxation and search for lower electronic states in our DFT code, 3 runs (160 atoms): 21 to 31 s each on one H100.", "HSE06 in our DFT code: both charges' relaxations, the points of both curves, and the searches for lower electronic states (160 atoms): 157 s on one H100.", "HSE06 relaxation of the perfect supercell, and band edges in the primitive cell, in our DFT code (160 atoms): 12 s on one H200.", "HSE06 electron–phonon couplings with the band edges in our DFT code (160 atoms): 92 s on one H100.", "DD-r²SCAN in our DFT code: both charges' relaxations, the points of both curves, and the searches for lower electronic states (160 atoms): 212 s on one H100.", "DD-r²SCAN relaxation of the perfect supercell, and band edges in the primitive cell, in our DFT code (160 atoms): 15 s on one H100.", "HISS in our DFT code: both charges' relaxations, the points of both curves, and the searches for lower electronic states (160 atoms): 206 s on one H100.", "HISS relaxation of the perfect supercell, and band edges in the primitive cell, in our DFT code (160 atoms): 33 s on one H200.", "r²SCAN in our DFT code: both charges' relaxations, the points of both curves, and the searches for lower electronic states (160 atoms): 995 s on 32 vCPUs (AMD EPYC 9755).", "r²SCAN relaxation of the perfect supercell, and band edges in the primitive cell, in our DFT code (160 atoms): 17 s on 32 vCPUs (AMD EPYC)."]}